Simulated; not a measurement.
{"material": "VCoSi on β-Ga₂O₃(100)", "family": "contacts to zinc oxide and gallium oxide", "design": {"semiconductor": "beta-Ga2O3", "face": "(100)", "contact": "VCoSi"}, "name": "VCoSi on β-Ga₂O₃(100)", "semiconductor": "beta-Ga2O3", "semiconductor_face": "(100)", "contact": "VCoSi", "contact_structure": "relaxed from COD 8102916", "contact_space_group": "Pnma", "spin": "none, so any magnetic order is left out", "terminating_element": null, "segregated_element": null, "method": "Periodic cells of alternating semiconductor and contact, each with two interfaces and its own orientation of the contact, which takes the strain. The learned potential PET-MAD chose each cell's endings and arrangement. The DFT code then relaxed all but the semiconductor's middle in r²SCAN (PAW, 480 eV). A barrier joins r²SCAN's Fermi level to the bulk's HSE06 band edges through the electrostatic potential in that middle. It and the interface energy are means of the cell's two interfaces. The interface energy is against the bulk semiconductor and the strained contact, whose strain energy is the learned potential's, at the chemical potentials given, which are in the middle of any range that is left free, and against the pure element for any added atoms. That with no reservoir has each cell at the potentials that favour it least, of those that the two crystals allow. A relaxation has settled once its forces are under 0.12 eV/Å and the next step promises under 0.03 eV, or once they are under 0.35 eV/Å and two steps have gained under 0.03 eV.", "check_against_measurements": {"summary": "This method failed its comparison with measurements on such contacts. Against published electron barriers of 28 contacts on ZnO and β-Ga₂O₃, it was 0.57 eV off (root mean square), and 0.28 eV too low on average. The difference between two contacts was 0.75 eV off, which is worse than the 0.25 eV of predicting none, as it makes barriers vary with the metal far more than measured ones do. Compounds and interface energies are unchecked. That comparison came before the search was made to favour stoichiometric faces, and a rerun of most of its cases was still worse than predicting none. The calculated gaps of ZnO and β-Ga₂O₃ are only 2.50 and 4.19 eV, against a measured 3.35 (as quoted in Allen's thesis, University of Canterbury, 2008) and 4.88 (as quoted by Mock et al., Physical Review B 96, 245205, 2017), so hole barriers are probably too low. So these values are this method's, and aren't known to be a real contact's.", "properties": {}}, "notes": ["with one cell, the barrier is that of the arrangement found, and another search could give a different one", "every interface is clean and at 0 K; the search lets the outer 3 to 4 Å of each crystal mix, which for a reactive metal can take up most or all of the contact, as that may be only 11 Å thick", "the search is short and can miss the lowest arrangement, and the barriers have no image lowering or band bending", "the k-mesh is shifted to leave out the zone's centre, so states at a band's very edge aren't sampled; a negative barrier means that the Fermi level lies in the band, and its size is rough", "in choosing the cells, any more or less O than a stoichiometric face has was priced at whichever end of the semiconductor's range of chemical potentials favours it least"], "caution": "Some of these results are doubtful; see the notes after them.", "electron_barrier_eV": 0.28, "hole_barrier_eV": 3.91, "hse06_band_gap_eV": 4.19, "interface_energy_J_per_m2": 0.92, "interface_energy_with_no_reservoir_J_per_m2": 2.81, "values_are": "means over the cells", "cells_without_a_result": 0, "barrier_standard_error_eV": 0.27, "barrier_standard_error_is": "from the 0.27 eV by which such a contact's cells usually scatter", "chemical_potentials_against_the_elements_eV": {"Ga": -2.61, "O": -1.74, "V": -0.55, "Co": -0.55, "Si": -0.55}, "cells": [{"contact_face": "(100)", "contact_strains_percent": [4.6, -5.5], "area_angstrom2": 70.6, "formula": "Co30Ga71O111Si30V38", "electron_barrier_eV": 0.28, "hole_barrier_eV": 3.91, "interface_energy_J_per_m2": 0.92, "rough_electron_barriers_at_the_semiconductors_upper_and_lower_faces_from_the_field_in_its_middle_eV": [0.15, 0.41], "k_mesh": [4, 4, 1], "largest_force_eV_per_angstrom": 0.187, "relaxation_settled": true, "thickest_mixed_layer_angstrom": 0.8, "contact_atoms": 98, "contact_atoms_over_3.6_angstrom_from_the_semiconductors": 63, "structure_from_the_learned_potential": {"lattice_angstrom": [[3.038, 5.808, 0.0], [-9.115, 5.808, 0.0], [4.556, -2.528, 44.156]], "species": ["V", "V", "V", "V", "V", "V", "Co", "Co", "Co", "Si", "Si", "Si", "Si", "Si", "Co", "Si", "Co", "Co", "V", "V", "V", "V", "V", "V", "O", "O", "O", "O", "Ga", "V", "Ga", "Ga", "O", "O", "O", "O", "O", "O", "O", "O", "O", "O", "Ga", "Ga", "O", "O", "Ga", "Ga", "Ga", "Ga", "Ga", "Ga", "O", "O", "O", "O", "O", "O", "O", "O", "Ga", "Ga", "Ga", "Ga", "Ga", "Ga", "Ga", "Ga", "O", "O", "O", "O", "O", "O", "O", "O", "O", "O", "O", "O", "O", "O", "O", "O", "Ga", "Ga", "Ga", "Ga", "Ga", "Ga", "Ga", "Ga", "O", "O", "O", "O", "O", "O", "O", "O", "Ga", "Ga", "Ga", "Ga", "Ga", "Ga", "Ga", "Ga", "O", "O", "O", "O", "O", "O", "O", "O", "O", "O", "O", "O", "O", "O", "O", "O", "Ga", "Ga", "Ga", "Ga", "Ga", "Ga", "Ga", "Ga", "O", "O", "O", "O", "O", "O", "O", "O", "Ga", "Ga", "Ga", "Ga", "Ga", "Ga", "Ga", "Ga", "O", "O", "O", "O", "O", "O", "O", "O", "O", "O", "O", "O", "O", "O", "O", "O", "Ga", "Ga", "Ga", "Ga", "Ga", "Ga", "Ga", "Ga", "O", "O", "O", "O", "O", "O", "O", "O", "Ga", "Ga", "Ga", "Ga", "Ga", "Ga", "O", "Ga", "O", "Ga", "O", "O", "O", "O", "O", "O", "O", "O", "O", "O", "O", "Ga", "Ga", "O", "Ga", "V", "Ga", "O", "V", "V", "V", "V", "V", "V", "Co", "Co", "Co", "Si", "Si", "Si", "Si", "Si", "Si", "Co", "Co", "Co", "V", "V", "V", "V", "V", "V", "Co", "Co", "Co", "Si", "Si", "Si", "Si", "Si", "Si", "Co", "Co", "Co", "V", "V", "V", "V", "V", "V", "Co", "Co", "Co", "Si", "Si", "Si", "Si", "Si", "Si", "Co", "Co", "Co", "V", "V", "V", "V", "V", "V", "Co", "Co", "Co", "Si", "Si", "Si", "Si", "Si", "Si", "Co", "Co", "Co"], "cartesian_positions_angstrom": [[-0.571, 6.945, -17.667], [2.592, 4.972, -17.626], [-3.622, 8.936, -17.587], [-0.048, 3.826, -17.511], [-3.08, 5.759, -17.489], [-6.054, 7.805, -17.301], [-1.28, 1.667, -16.775], [-4.303, 3.545, -16.744], [-7.34, 5.581, -16.732], [-2.165, 3.7, -16.271], [0.84, 1.77, -16.187], [-5.194, 5.522, -16.18], [0.761, 5.587, -16.037], [-2.296, 7.474, -15.921], [1.773, 3.675, -15.582], [-5.122, 9.666, -15.559], [-4.458, 7.497, -15.507], [-1.293, 5.542, -15.302], [-3.073, 2.056, -14.74], [-0.26, 0.23, -14.623], [-0.505, 3.118, -14.513], [-6.72, 6.495, -14.484], [-3.402, 5.002, -14.482], [-5.758, 3.764, -14.468], [-1.492, 1.59, -13.914], [-3.923, 3.365, -13.73], [-8.149, 6.318, -13.219], [-5.952, 5.308, -13.188], [1.733, 4.178, -13.136], [-4.636, 10.301, -13.082], [-4.563, 7.293, -13.06], [-1.426, 6.4, -13.006], [-3.227, 5.871, -12.874], [0.088, 3.292, -12.857], [-3.326, 8.724, -12.787], [-5.963, 8.761, -12.696], [-1.372, 7.234, -11.231], [1.563, 4.366, -11.093], [-4.6, 7.341, -11.049], [-1.558, 1.678, -11.008], [-4.561, 10.141, -10.996], [-1.554, 4.23, -10.973], [-0.059, 2.92, -10.884], [-3.037, 8.818, -10.875], [-4.5, 4.087, -10.888], [-7.646, 7.538, -10.845], [-6.124, 8.701, -10.77], [-2.989, 2.927, -10.735], [-4.539, 5.75, -10.052], [1.525, 5.91, -10.049], [-7.608, 5.919, -9.986], [-1.502, 5.779, -9.985], [-6.053, 5.848, -9.018], [-3.034, 5.879, -9.012], [0.021, 5.872, -8.994], [-0.024, 0.059, -8.985], [-3.045, 8.652, -8.966], [-0.017, 2.97, -8.915], [-6.064, 8.75, -8.892], [-3.043, 2.854, -8.851], [1.502, 2.939, -7.864], [-4.541, 8.733, -7.856], [-4.584, 2.922, -7.849], [-1.505, 2.926, -7.825], [-6.075, 5.761, -7.049], [-3.044, 5.748, -7.039], [0.007, 5.746, -7.034], [-6.076, 11.546, -7.036], [-4.567, 4.542, -7.018], [-4.541, 10.348, -7.011], [-1.523, 4.552, -6.998], [1.52, 4.534, -6.972], [-7.592, 7.153, -6.91], [-4.552, 7.152, -6.896], [-1.535, 7.149, -6.889], [-1.512, 1.338, -6.876], [-3.046, 5.958, -5.064], [-0.004, 5.962, -5.061], [-6.075, 5.961, -5.069], [0.012, 0.151, -5.064], [-3.038, 8.578, -4.931], [-3.038, 2.77, -4.931], [-6.076, 8.578, -4.931], [0.0, 2.77, -4.931], [-1.519, 7.369, -4.864], [-1.519, 1.561, -4.864], [-4.557, 7.369, -4.864], [-7.596, 7.369, -4.864], [-3.038, 4.38, -4.054], [0.0, 4.38, -4.054], [-6.076, 4.38, -4.054], [-6.076, 10.188, -4.054], [-1.519, 4.423, -3.02], [1.519, 4.423, -3.02], [-4.557, 4.423, -3.02], [-4.557, 10.231, -3.02], [-1.519, 7.234, -2.931], [-1.519, 1.426, -2.931], [-4.557, 7.234, -2.931], [-7.596, 7.234, -2.931], [0.0, 7.276, -1.897], [0.0, 1.469, -1.897], [-3.038, 7.276, -1.897], [-6.076, 7.276, -1.897], [-1.519, 4.288, -1.087], [1.519, 4.288, -1.087], [-4.557, 4.288, -1.087], [-4.557, 10.096, -1.087], [0.0, 3.079, -1.02], [-6.076, 8.886, -1.02], [-3.038, 3.079, -1.02], [-3.038, 8.886, -1.02], [0.0, 5.69, -0.913], [-6.076, 11.498, -0.913], [-3.038, 5.69, -0.913], [-6.076, 5.69, -0.913], [-1.519, 4.504, 0.913], [1.519, 4.504, 0.913], [-4.557, 4.504, 0.913], [-4.557, 10.312, 0.913], [-1.519, 7.116, 1.02], [-1.519, 1.308, 1.02], [-4.557, 7.116, 1.02], [-7.596, 7.116, 1.02], [0.0, 5.907, 1.087], [0.0, 0.099, 1.087], [-3.038, 5.907, 1.087], [-6.076, 5.907, 1.087], [-1.519, 2.918, 1.897], [1.519, 2.918, 1.897], [-4.557, 2.918, 1.897], [-4.557, 8.726, 1.897], [0.0, 2.961, 2.931], [-6.076, 8.769, 2.931], [-3.038, 2.961, 2.931], [-3.038, 8.769, 2.931], [0.0, 5.772, 3.02], [-6.076, 11.58, 3.02], [-3.038, 5.772, 3.02], [-6.076, 5.772, 3.02], [1.519, 5.814, 4.054], [-7.596, 5.814, 4.054], [-1.519, 5.814, 4.054], [-4.557, 5.814, 4.054], [0.0, 2.826, 4.864], [-6.076, 8.634, 4.864], [-3.038, 2.826, 4.864], [-3.038, 8.634, 4.864], [-7.596, 7.424, 4.931], [-4.557, 7.424, 4.931], [-1.519, 1.616, 4.931], [-1.519, 7.424, 4.931], [1.519, 4.237, 5.079], [-4.563, 10.044, 5.068], [-1.513, 4.236, 5.074], [-4.559, 4.231, 5.063], [-3.031, 3.044, 6.888], [-6.076, 8.852, 6.895], [-0.007, 3.043, 6.907], [-3.039, 8.852, 6.904], [-6.064, 5.63, 6.987], [-3.03, 5.659, 6.985], [-0.009, 5.649, 7.03], [-6.094, 11.454, 7.049], [-4.561, 10.256, 7.025], [-4.532, 4.435, 7.031], [1.499, 4.441, 7.056], [-1.524, 4.444, 7.061], [-6.061, 7.251, 7.802], [-0.005, 7.273, 7.86], [-3.039, 7.262, 7.847], [-0.028, 1.467, 7.871], [-7.565, 7.256, 8.88], [-4.576, 7.236, 8.902], [-1.526, 7.316, 8.908], [-1.545, 1.551, 8.931], [-4.542, 10.132, 8.981], [-4.476, 4.319, 8.998], [1.476, 4.279, 9.027], [-1.546, 4.37, 9.059], [-6.035, 4.262, 9.944], [-6.076, 10.18, 9.967], [-0.028, 4.406, 10.097], [-3.026, 4.41, 10.116], [-7.744, 7.301, 10.722], [-4.522, 7.252, 10.803], [-0.042, 0.16, 10.846], [-1.516, 7.333, 10.823], [-3.059, 8.513, 10.888], [-1.52, 1.383, 10.866], [-0.045, 6.066, 10.945], [-0.033, 2.777, 11.01], [-6.071, 8.574, 11.008], [-5.808, 5.7, 11.1], [-3.027, 5.995, 11.131], [-3.08, 2.874, 11.233], [-7.344, 7.013, 12.541], [-1.469, 1.521, 12.917], [-4.842, 10.206, 12.938], [-1.792, 7.623, 12.989], [-4.612, 7.234, 12.952], [-6.188, 8.678, 12.962], [-6.231, 5.452, 12.97], [-1.905, 4.695, 13.058], [-2.699, 2.976, 13.19], [-2.914, 6.256, 13.27], [0.314, 1.762, 13.579], [0.518, 4.916, 13.976], [-1.922, 8.439, 14.693], [-5.112, 10.345, 14.702], [1.174, 6.421, 14.762], [-1.243, 5.007, 14.82], [-4.633, 7.209, 14.851], [1.367, 3.554, 14.966], [-5.85, 4.982, 15.32], [-2.866, 2.997, 15.566], [0.232, 1.039, 15.748], [-3.662, 5.092, 15.754], [-6.752, 6.985, 16.013], [-0.729, 3.018, 16.131], [-3.707, 8.961, 16.291], [-0.655, 6.893, 16.323], [2.368, 5.031, 16.521], [-2.774, 6.934, 16.764], [-5.81, 8.847, 16.869], [0.248, 4.927, 16.98], [-4.584, 3.354, 17.531], [-7.565, 5.23, 17.609], [-1.601, 1.317, 17.667], [-5.054, 6.27, 17.716], [-2.11, 4.455, 17.736], [1.016, 2.47, 17.828], [-0.824, 6.6, 18.553], [-3.838, 8.52, 18.505], [2.222, 4.614, 18.666], [0.079, 4.579, 19.138], [-2.939, 6.532, 19.017], [-5.934, 8.41, 19.07], [-2.938, 2.687, 19.282], [-5.946, 4.571, 19.294], [0.124, 0.706, 19.311], [-0.827, 2.697, 19.844], [-3.851, 4.665, 19.822], [-6.882, 6.566, 19.836], [0.989, 6.37, 20.573], [-2.04, 8.27, 20.544], [-5.062, 10.206, 20.554], [-1.602, 5.231, 20.785], [-4.586, 7.122, 20.771], [1.486, 3.225, 20.789], [-2.792, 3.038, 21.503], [-5.823, 4.959, 21.505], [0.252, 1.096, 21.518], [-0.68, 3.108, 22.04], [-3.719, 5.026, 22.048], [-6.746, 6.952, 22.052], [-0.682, 6.972, 22.267], [-3.711, 8.891, 22.253], [2.353, 5.022, 22.242], [0.245, 4.973, 22.81], [-2.787, 6.898, 22.804], [-5.825, 8.836, 22.783], [-1.566, 1.328, 23.508], [-4.607, 3.259, 23.516], [-7.652, 5.186, 23.516], [-2.029, 4.421, 23.74], [-5.062, 6.333, 23.746], [0.986, 2.487, 23.744], [-0.808, 6.585, 24.492], [-3.847, 8.497, 24.464], [2.21, 4.641, 24.454], [0.11, 4.609, 25.045], [-2.9, 6.507, 25.025], [-5.962, 8.45, 24.985], [-2.913, 2.656, 25.198], [-5.972, 4.556, 25.209], [0.08, 0.706, 25.21], [-0.813, 2.715, 25.761], [-3.855, 4.642, 25.745], [-6.912, 6.566, 25.705]]}, "structure_relaxed_in_r2scan": {"lattice_angstrom": [[3.038, 5.808, 0.0], [-9.115, 5.808, 0.0], [4.536, -2.519, 44.223]], "species": ["V", "V", "V", "V", "V", "V", "Co", "Co", "Co", "Si", "Si", "Si", "Si", "Si", "Co", "Si", "Co", "Co", "V", "V", "V", "V", "V", "V", "O", "O", "O", "O", "Ga", "V", "Ga", "Ga", "O", "O", "O", "O", "O", "O", "O", "O", "O", "O", "Ga", "Ga", "O", "O", "Ga", "Ga", "Ga", "Ga", "Ga", "Ga", "O", "O", "O", "O", "O", "O", "O", "O", "Ga", "Ga", "Ga", "Ga", "Ga", "Ga", "Ga", "Ga", "O", "O", "O", "O", "O", "O", "O", "O", "O", "O", "O", "O", "O", "O", "O", "O", "Ga", "Ga", "Ga", "Ga", "Ga", "Ga", "Ga", "Ga", "O", "O", "O", "O", "O", "O", "O", "O", "Ga", "Ga", "Ga", "Ga", "Ga", "Ga", "Ga", "Ga", "O", "O", "O", "O", "O", "O", "O", "O", "O", "O", "O", "O", "O", "O", "O", "O", "Ga", "Ga", "Ga", "Ga", "Ga", "Ga", "Ga", "Ga", "O", "O", "O", "O", "O", "O", "O", "O", "Ga", "Ga", "Ga", "Ga", "Ga", "Ga", "Ga", "Ga", "O", "O", "O", "O", "O", "O", "O", "O", "O", "O", "O", "O", "O", "O", "O", "O", "Ga", "Ga", "Ga", "Ga", "Ga", "Ga", "Ga", "Ga", "O", "O", "O", "O", "O", "O", "O", "O", "Ga", "Ga", "Ga", "Ga", "Ga", "Ga", "O", "Ga", "O", "Ga", "O", "O", "O", "O", "O", "O", "O", "O", "O", "O", "O", "Ga", "Ga", "O", "Ga", "V", "Ga", "O", "V", "V", "V", "V", "V", "V", "Co", "Co", "Co", "Si", "Si", "Si", "Si", "Si", "Si", "Co", "Co", "Co", "V", "V", "V", "V", "V", "V", "Co", "Co", "Co", "Si", "Si", "Si", "Si", "Si", "Si", "Co", "Co", "Co", "V", "V", "V", "V", "V", "V", "Co", "Co", "Co", "Si", "Si", "Si", "Si", "Si", "Si", "Co", "Co", "Co", "V", "V", "V", "V", "V", "V", "Co", "Co", "Co", "Si", "Si", "Si", "Si", "Si", "Si", "Co", "Co", "Co"], "cartesian_positions_angstrom": [[-0.573, 6.966, -17.689], [2.599, 4.979, -17.67], [-3.605, 8.929, -17.617], [-0.008, 3.792, -17.528], [-3.003, 5.74, -17.487], [-6.046, 7.788, -17.37], [-1.249, 1.66, -16.783], [-4.254, 3.529, -16.783], [-7.298, 5.57, -16.724], [-2.122, 3.713, -16.26], [0.888, 1.769, -16.195], [-5.135, 5.507, -16.261], [0.781, 5.581, -16.078], [-2.298, 7.509, -15.924], [1.765, 3.682, -15.537], [-5.146, 9.607, -15.646], [-4.448, 7.463, -15.47], [-1.264, 5.593, -15.385], [-3.028, 2.041, -14.766], [-0.268, 0.253, -14.647], [-0.475, 3.052, -14.534], [-6.532, 6.496, -14.534], [-3.43, 4.941, -14.49], [-5.815, 3.814, -14.526], [-1.47, 1.511, -13.87], [-3.933, 3.328, -13.737], [-8.023, 6.262, -13.364], [-5.881, 5.325, -13.149], [1.724, 4.194, -13.135], [-4.638, 10.272, -13.096], [-4.516, 7.229, -13.04], [-1.387, 6.427, -13.037], [-3.148, 5.844, -12.859], [0.053, 3.326, -12.834], [-3.348, 8.733, -12.793], [-5.982, 8.771, -12.674], [-1.412, 7.3, -11.152], [1.544, 4.349, -11.025], [-4.586, 7.339, -11.009], [-1.56, 1.683, -10.96], [-4.54, 10.119, -10.959], [-1.559, 4.227, -10.896], [-0.057, 2.936, -10.905], [-3.002, 8.791, -10.894], [-4.495, 4.099, -10.836], [-7.657, 7.523, -10.83], [-6.126, 8.695, -10.777], [-2.993, 2.934, -10.71], [-4.542, 5.754, -10.028], [1.518, 5.908, -10.025], [-7.607, 5.902, -9.988], [-1.512, 5.808, -9.978], [-6.061, 5.853, -8.985], [-3.038, 5.873, -8.971], [0.01, 5.879, -8.962], [-0.019, 0.054, -8.961], [-3.038, 8.665, -8.938], [-0.014, 2.96, -8.892], [-6.065, 8.743, -8.88], [-3.042, 2.866, -8.815], [1.504, 2.937, -7.869], [-4.539, 8.737, -7.864], [-4.587, 2.928, -7.839], [-1.499, 2.933, -7.821], [-6.077, 5.76, -7.046], [-3.042, 5.746, -7.032], [0.006, 5.743, -7.032], [-6.078, 11.543, -7.035], [-4.569, 4.54, -6.972], [-4.544, 10.343, -6.978], [-1.522, 4.547, -6.95], [1.52, 4.528, -6.949], [-7.591, 7.154, -6.881], [-4.554, 7.158, -6.871], [-1.535, 7.151, -6.859], [-1.512, 1.339, -6.854], [-3.047, 5.966, -5.034], [-0.001, 5.969, -5.034], [-6.078, 5.968, -5.04], [0.01, 0.157, -5.039], [-3.038, 8.578, -4.931], [-3.038, 2.77, -4.931], [-6.076, 8.578, -4.931], [0.0, 2.77, -4.931], [-1.519, 7.369, -4.864], [-1.519, 1.561, -4.864], [-4.557, 7.369, -4.864], [-7.596, 7.369, -4.864], [-3.038, 4.38, -4.054], [0.0, 4.38, -4.054], [-6.076, 4.38, -4.054], [-6.076, 10.188, -4.054], [-1.519, 4.423, -3.02], [1.519, 4.423, -3.02], [-4.557, 4.423, -3.02], [-4.557, 10.231, -3.02], [-1.519, 7.234, -2.931], [-1.519, 1.426, -2.931], [-4.557, 7.234, -2.931], [-7.596, 7.234, -2.931], [0.0, 7.276, -1.897], [0.0, 1.469, -1.897], [-3.038, 7.276, -1.897], [-6.076, 7.276, -1.897], [-1.519, 4.288, -1.087], [1.519, 4.288, -1.087], [-4.557, 4.288, -1.087], [-4.557, 10.096, -1.087], [0.0, 3.079, -1.02], [-6.076, 8.886, -1.02], [-3.038, 3.079, -1.02], [-3.038, 8.886, -1.02], [0.0, 5.69, -0.913], [-6.076, 11.498, -0.913], [-3.038, 5.69, -0.913], [-6.076, 5.69, -0.913], [-1.519, 4.504, 0.913], [1.519, 4.504, 0.913], [-4.557, 4.504, 0.913], [-4.557, 10.312, 0.913], [-1.519, 7.116, 1.02], [-1.519, 1.308, 1.02], [-4.557, 7.116, 1.02], [-7.596, 7.116, 1.02], [0.0, 5.907, 1.087], [0.0, 0.099, 1.087], [-3.038, 5.907, 1.087], [-6.076, 5.907, 1.087], [-1.519, 2.918, 1.897], [1.519, 2.918, 1.897], [-4.557, 2.918, 1.897], [-4.557, 8.726, 1.897], [0.0, 2.961, 2.931], [-6.076, 8.769, 2.931], [-3.038, 2.961, 2.931], [-3.038, 8.769, 2.931], [0.0, 5.772, 3.02], [-6.076, 11.58, 3.02], [-3.038, 5.772, 3.02], [-6.076, 5.772, 3.02], [1.519, 5.814, 4.054], [-7.596, 5.814, 4.054], [-1.519, 5.814, 4.054], [-4.557, 5.814, 4.054], [0.0, 2.826, 4.864], [-6.076, 8.634, 4.864], [-3.038, 2.826, 4.864], [-3.038, 8.634, 4.864], [-7.596, 7.424, 4.931], [-4.557, 7.424, 4.931], [-1.519, 1.616, 4.931], [-1.519, 7.424, 4.931], [1.518, 4.23, 5.047], [-4.561, 10.037, 5.038], [-1.516, 4.229, 5.044], [-4.558, 4.225, 5.034], [-3.035, 3.044, 6.86], [-6.074, 8.851, 6.862], [-0.006, 3.041, 6.876], [-3.04, 8.847, 6.875], [-6.062, 5.637, 6.943], [-3.03, 5.669, 6.951], [-0.01, 5.658, 6.98], [-6.09, 11.464, 6.989], [-4.56, 10.261, 7.016], [-4.53, 4.44, 7.026], [1.501, 4.448, 7.048], [-1.524, 4.448, 7.059], [-6.059, 7.249, 7.796], [-0.014, 7.269, 7.859], [-3.042, 7.261, 7.862], [-0.029, 1.462, 7.87], [-7.564, 7.254, 8.848], [-4.583, 7.239, 8.888], [-1.526, 7.32, 8.896], [-1.548, 1.544, 8.896], [-4.548, 10.131, 8.941], [-4.478, 4.324, 8.959], [1.488, 4.289, 8.98], [-1.542, 4.372, 9.014], [-6.037, 4.269, 9.916], [-6.075, 10.16, 9.959], [-0.019, 4.404, 10.066], [-3.022, 4.404, 10.088], [-7.73, 7.27, 10.715], [-4.529, 7.252, 10.825], [-0.046, 0.161, 10.771], [-1.518, 7.332, 10.853], [-3.072, 8.52, 10.834], [-1.515, 1.392, 10.871], [-0.037, 6.063, 10.882], [-0.018, 2.767, 10.925], [-6.079, 8.572, 10.986], [-5.856, 5.72, 11.043], [-3.027, 5.992, 11.062], [-3.059, 2.868, 11.176], [-7.364, 6.997, 12.529], [-1.443, 1.531, 12.876], [-4.938, 10.25, 12.939], [-1.777, 7.57, 12.88], [-4.596, 7.206, 12.905], [-6.261, 8.698, 12.973], [-6.261, 5.424, 12.96], [-1.923, 4.701, 13.037], [-2.69, 2.968, 13.188], [-2.933, 6.236, 13.256], [0.314, 1.844, 13.582], [0.483, 4.95, 13.927], [-1.895, 8.302, 14.658], [-5.144, 10.372, 14.718], [1.152, 6.385, 14.778], [-1.278, 5.038, 14.83], [-4.664, 7.192, 14.829], [1.371, 3.583, 14.979], [-5.844, 4.977, 15.292], [-2.862, 2.992, 15.543], [0.241, 1.054, 15.749], [-3.67, 5.089, 15.761], [-6.766, 6.976, 16.029], [-0.732, 3.027, 16.11], [-3.696, 8.932, 16.244], [-0.66, 6.884, 16.346], [2.376, 5.036, 16.514], [-2.775, 6.907, 16.788], [-5.8, 8.825, 16.88], [0.254, 4.919, 16.99], [-4.566, 3.316, 17.525], [-7.545, 5.17, 17.593], [-1.583, 1.298, 17.654], [-5.075, 6.289, 17.721], [-2.121, 4.464, 17.737], [0.993, 2.507, 17.84], [-0.836, 6.6, 18.55], [-3.836, 8.51, 18.478], [2.226, 4.607, 18.644], [0.088, 4.591, 19.157], [-2.942, 6.521, 19.042], [-5.926, 8.405, 19.08], [-2.93, 2.677, 19.287], [-5.945, 4.563, 19.296], [0.131, 0.701, 19.305], [-0.82, 2.7, 19.86], [-3.856, 4.655, 19.836], [-6.882, 6.56, 19.85], [0.98, 6.394, 20.584], [-2.052, 8.28, 20.55], [-5.076, 10.216, 20.566], [-1.58, 5.214, 20.808], [-4.572, 7.107, 20.792], [1.512, 3.208, 20.808], [-2.785, 3.043, 21.509], [-5.816, 4.955, 21.508], [0.261, 1.092, 21.52], [-0.679, 3.103, 22.062], [-3.719, 5.027, 22.072], [-6.746, 6.944, 22.078], [-0.679, 6.975, 22.286], [-3.709, 8.889, 22.271], [2.358, 5.02, 22.265], [0.253, 4.975, 22.842], [-2.78, 6.901, 22.834], [-5.816, 8.829, 22.822], [-1.544, 1.312, 23.534], [-4.59, 3.251, 23.547], [-7.621, 5.158, 23.544], [-2.042, 4.431, 23.776], [-5.076, 6.342, 23.779], [0.973, 2.504, 23.774], [-0.81, 6.58, 24.509], [-3.85, 8.498, 24.491], [2.214, 4.644, 24.482], [0.118, 4.602, 25.082], [-2.9, 6.506, 25.05], [-5.958, 8.451, 25.02], [-2.909, 2.646, 25.242], [-5.962, 4.557, 25.257], [0.096, 0.709, 25.234], [-0.814, 2.713, 25.798], [-3.846, 4.634, 25.816], [-6.898, 6.567, 25.772]]}}], "notes_on_the_results": {"notes": ["in cell 1 one or more of the contact's atoms have at least four O neighbours, as in their oxide, which the mixed layer's thickness can miss; the barrier is that of this reacted interface", "at electron barriers under 0.31 eV the Fermi level is inside r²SCAN's own conduction band, whose electrons may hold the barrier up", "the search could add or remove atoms at the chemical potentials given, as if from a reservoir, and the interface energy includes what that gained; had the two crystals been their only source, with pure elements left over, the same cells would give 2.81 J/m², or less if those elements reacted in turn", "the valence edge is the highest level on the k-mesh, without spin–orbit coupling, so the gap and the hole barrier may be a little over this method's converged values"]}, "run_times": ["structure search with the learned potential PET-MAD (280 atoms): 2,245 s on 16 vCPUs (AMD EPYC).", "r²SCAN relaxation (280 atoms): 1,362 s on 16 vCPUs (AMD EPYC).", "r²SCAN single point (280 atoms): 678 s on 60 vCPUs (AMD EPYC)."]}